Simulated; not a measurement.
{"formula": "Sr8Sn2Ge", "space_group": "C2/m", "property": "electric field gradients and quadrupole couplings", "method": {"name": "r²SCAN", "program": "dft", "known_error": "These runs use the DFT code's usual PAW data, as the ground state did."}, "notes": ["The gradients are for atoms at rest. Vzz is the tensor's principal value of largest size. A coupling is the size of eQVzz/h, for the isotope's tabulated quadrupole moment Q (Stone, IAEA, INDC(NDS)-0833, 2021). A site's number counts its element's sites in the structure's order.", "Spin–orbit coupling is left out, which can move the gradients at and beside Sn. In our tests it moved some heavy elements' by next to nothing, and Bi's in Bi₂Se₃ by over half.", "The gradients are those of the magnetic state, whose order, uneven filling of the orbitals or slight distortion can give a site a gradient or an asymmetry that the structure's symmetry forbids. Where it makes a site's atoms differ, the largest is given. An NQR line leaves out the hyperfine field of that order, which would split it."], "caution": "Some of these results are doubtful; see the notes after them.", "values": {"sites": {"Sr1": {"Vzz_1e21_V_per_m2": -3.83, "asymmetry": 0.07, "isotope": "87Sr", "quadrupole_coupling_size_MHz": 28.2, "highest_NQR_line_MHz": 4.7}, "Sr2": {"Vzz_1e21_V_per_m2": -2.32, "asymmetry": 0.34, "isotope": "87Sr", "quadrupole_coupling_size_MHz": 17.1, "highest_NQR_line_MHz": 2.82}, "Sr3": {"Vzz_1e21_V_per_m2": 3.91, "asymmetry": 0.67, "isotope": "87Sr", "quadrupole_coupling_size_MHz": 28.8, "highest_NQR_line_MHz": 4.62}, "Sr4": {"Vzz_1e21_V_per_m2": 5.02, "asymmetry": 0.19, "isotope": "87Sr", "quadrupole_coupling_size_MHz": 37.0, "highest_NQR_line_MHz": 6.15}, "Sn": {"Vzz_1e21_V_per_m2": 8.45, "asymmetry": 0.59}, "Ge": {"Vzz_1e21_V_per_m2": -3.62, "asymmetry": 0.51, "Vzz_axis": "along b", "isotope": "73Ge", "quadrupole_coupling_size_MHz": 17.1, "highest_NQR_line_MHz": 2.8}}}, "structure": {"cell": {"a": 21.747, "b": 5.48, "c": 7.578, "beta": 105.49}, "sites": [["Sr", "4i", 0.0907, 0, 0.4341], ["Sr", "4i", 0.1567, 0, 0.9789], ["Sr", "4i", 0.2777, 0, 0.6802], ["Sr", "4i", 0.4685, 0, 0.1962], ["Sn", "4i", 0.3202, 0, 0.2743], ["Ge", "2a", 0, 0, 0]], "relaxed_in": "r²SCAN", "starting_structure": "a calculated one from the Alexandria database"}, "ground_state": {"method": "r²SCAN", "program": "dft", "energy_above_hull_meV_per_atom": 95, "magnetic_order": "ferromagnetic", "kind_of_order_is_decided_in_this_method": false}, "notes_on_the_results": {"notes": ["At Sr1, Sr2, Sr3, Sr4 and Sn, a coarser mesh of k-points may change the gradient by up to a quarter, or by 0.04 × 10²¹ V/m² where it is small.", "The remaining notes are on the crystal's structure and ground state.", "DFT often gives a metal weak moments that the real one lacks, so this one's may not be real."]}, "run_times": {"this_property": ["r²SCAN single point with electric field gradients (11 atoms, 480 k-points, spin-polarised): 89 s on 16 vCPUs (Intel Xeon).", "r²SCAN single point with electric field gradients on a coarser k-mesh as a check (11 atoms, 225 k-points, spin-polarised): 49 s on 16 vCPUs (Intel Xeon).", "Together these used 37 vCPU-minutes."]}}